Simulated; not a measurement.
{"formula": "Cs2AgPdBr5", "space_group": "P4/mmm", "property": "spin–orbit splittings at the band edges", "method": {"name": "r²SCAN with spin–orbit coupling", "program": "dft", "known_error": "In our tests on 11 semiconductors with no atom heavier than tellurium, r²SCAN's split-off energies were typically 5% under the measured ones (in Carrier and Wei, arXiv:cond-mat/0403409), while its gaps are usually too narrow, and its spin splittings have had only one test against measurement (Sakano et al., arXiv:1205.3005)."}, "notes": ["The bands, and so the gap, were made self-consistent with spin–orbit coupling, with no atom moved.", "The crystal has an inversion, which with time reversal keeps every level twofold, so no band's spins are split.", "The remaining notes are on the crystal's structure and ground state.", "r²SCAN+rVV10 puts Cu's and Ag's filled d levels too high, so such a compound's gap is typically 1 to 2 eV too narrow, and can close."], "structure": {"cell": {"a": 7.624, "c": 5.177}, "sites": [["Cs", "2e", 0, 0.5, 0.5], ["Ag", "1a", 0, 0, 0], ["Pd", "1c", 0.5, 0.5, 0], ["Br", "1b", 0, 0, 0.5], ["Br", "4j", 0.2717, 0.2717, 0]], "relaxed_in": "r²SCAN+rVV10", "starting_structure": "a calculated one from the Open Quantum Materials Database"}, "values": {"r²SCAN_gap_without_the_coupling_eV": 0.39, "r²SCAN_gap_with_the_coupling_eV": 0.38, "valence_top_at": "R", "conduction_bottom_at": "M", "valence_spin_splitting_meV": 0, "valence_spin_splitting_coefficient_α_eV_Å": 0, "conduction_spin_splitting_meV": 0, "conduction_spin_splitting_coefficient_α_eV_Å": 0}, "ground_state": {"method": "r²SCAN+rVV10", "program": "dft", "energy_above_hull_meV_per_atom": 8, "magnetic_order": "none"}, "notes_on_the_results": {"notes": ["Without the coupling, neither edge is a threefold level that lies clear of the other bands, so no split-off energy is given."]}, "run_times": {"this_property": ["r²SCAN single point, 2 runs (9 atoms): 9 s (45 k-points) and 16 s (175 k-points) on 4 vCPUs (Intel Xeon).", "r²SCAN single point with band energies, 2 runs (9 atoms, 72 k-points): 10 s (bands at 67 k-points) and 18 s (bands at 24 k-points) on 4 vCPUs.", "r²SCAN+SOC single point with band energies (9 atoms, 48 k-points, with a search for the band edges over many further k-points): 10 s on 16 vCPUs (Intel Xeon).", "Together these used 6.2 vCPU-minutes."]}}